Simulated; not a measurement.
{"material": "Be(0001) on YF₃(111) (β-YF₃ structure)", "family": "metal films on oxides and halides", "design": {"metal": "Be(0001)", "substrate": "YF3(111)"}, "interface": "Be(0001) on YF₃(111) (β-YF₃ structure)", "metal_structure": "hcp", "model": "A clean film on a clean face, at 0 K. It is strained to a common cell with at least six of its atoms to a layer, and never to a smaller one or a multiple of that, even where the two lattices match, so it usually meets the face at many different sites. The work of adhesion is the work to part them, or twice the metal's surface energy if that is less. The contact angle follows from it by the Young–Dupré equation.", "method": "r²SCAN+rVV10 with PAW at 450 eV, in the DFT code. The learned potential PET-MAD searched for the face's reconstruction and the film's placing, and DFT relaxed the lowest that it found, with the ceramic's lower half held and the film's outer layers rigid. There is no dipole correction. Each material's crystal and surface energy, and an insulator's band edges, were calculated once beforehand, and aren't among this design's timed runs.", "check_against_measurements": {"summary": "The work of adhesion was compared with published wetting, mostly read at second hand (Harding 1970, Ogino 1973, Li 1992, Gladkikh 2015, and others). Nearly all is of liquid drops, whose works were divided by 0.78, the median ratio of the liquids' measured tensions to the calculated surface energies. On 46 pairs, changes were 0.73 J/m² off, against 0.84 for predicting none, but changes of substrate alone were no better than predicting none, and Fe, Co and Ni on silica came out about 1 J/m² too low. So the least change is supported only for a change of metal. A single contact angle, fitted to all pairs, does better, at 0.60. Pairs that reacted in the laboratory were left out, though some are allowed here, such as Ti on MgO. The angle was not scored, and the height and the barrier are unchecked. Three pairs that were found later, on Y₂O₃ and BaTiO₃, were missed by 0.4 to 0.6 J/m², and leave those figures nearly as they are. Only 16 of the listed crystals were compared, so the rest are unchecked, as are films of Sb, Bi and compounds.", "properties": {"work of adhesion": {"bar": "missed, with an error in a change of 0.73 J/m² where at most 0.45 was allowed, and 73% of signs right where 80% were needed", "least_change_taken_as_resolved": "0.8 J/m²"}}, "failed": {"a work of adhesion's change between two substrates": "an error in a change of 0.68 J/m², against a bar of 0.45 and 0.60 for predicting no change"}}, "work_of_adhesion_J_per_m2": 0.48, "work_to_part_J_per_m2": 0.48, "work_to_part_before_sides_relax_J_per_m2": 1.15, "work_to_part_by_PET_MAD_J_per_m2": 0.34, "given_back_as_sides_relax_J_per_m2": {"film": 0.41, "ceramic": 0.26}, "contact_angle_degrees": 139, "metal_surface_energy_J_per_m2": 1.99, "ceramic_surface_energy_mean_of_both_faces_J_per_m2": 0.97, "first_layer_above_highest_ceramic_atom_angstrom": 1.97, "first_layer_to_nearest_ceramic_atom": {"Be–F": {"least_angstrom": 1.61, "mean_angstrom": 2.78, "film_atoms": 14, "film_atoms_near_the_least": 3, "near_means_within_angstrom": 0.35}, "Be–Y": {"least_angstrom": 3.03, "mean_angstrom": 3.63, "film_atoms": 14, "film_atoms_near_the_least": 4, "near_means_within_angstrom": 0.35}}, "in_the_top_angstrom_of_a_cell_of_the_bare_face": "4 F", "area_angstrom2": 59.5, "film_principal_strains": [0.0144, -0.0524], "angle_as_laid_between_film_shortest_in_plane_bond_and_face_shortest_repeat_degrees": 28.9, "k_mesh": [4, 3, 1], "electron_barrier_with_HSE06_edges_eV": 3.85, "ceramic_HSE06_gap_on_its_mesh_eV": 10.32, "barrier_range_over_the_middle_atoms_eV": 0.88, "barrier_definition": "The bulk's HSE06 conduction edge, lined up on the electrostatic potential at the slab's middle atoms, less the slab's r²SCAN+rVV10 Fermi level. The range is the span of those atoms' line-ups. That span is between single sites of a thin, relaxed slab, and isn't the mean's error. In 173 test designs the innermost atoms alone moved the mean by at most about 0.25 eV.", "bulk_HSE06_and_r2SCAN_edges_seconds_on_16_CPUs": 31, "crystals": ["YF₃ is indexed in Pnma, with a = 6.364 Å, b = 6.838 Å, c = 4.347 Å, as DFT relaxed it. It started from the Crystallography Open Database's entry 4124705, which PET-MAD relaxed first."], "structure_relaxed_by_PET_MAD": {"cell_angstrom": [[7.707, 0.0, 0.0], [2.452, 7.723, 0.0], [0.0, 0.0, 27.758]], "elements": ["F", "F", "F", "F", "Y", "F", "F", "Y", "Y", "F", "F", "Y", "F", "F", "F", "F", "F", "F", "F", "F", "Y", "F", "F", "Y", "Y", "F", "F", "Y", "F", "F", "F", "F", "F", "F", "F", "F", "Y", "F", "F", "Y", "Y", "F", "F", "Y", "F", "F", "F", "F", "Be", "Be", "Be", "Be", "Be", "Be", "Be", "Be", "Be", "Be", "Be", "Be", "Be", "Be", "Be", "Be", "Be", "Be", "Be", "Be", "Be", "Be", "Be", "Be", "Be", "Be", "Be", "Be", "Be", "Be", "Be", "Be", "Be", "Be", "Be", "Be", "Be", "Be", "Be", "Be", "Be", "Be", "Be", "Be", "Be", "Be", "Be", "Be", "Be", "Be", "Be", "Be", "Be", "Be", "Be", "Be"], "positions_angstrom": [[6.72, 6.795, 5.5], [1.054, 1.328, 5.818], [6.737, 3.662, 6.091], [4.523, 5.338, 6.112], [4.762, 7.451, 6.529], [2.615, 3.462, 6.693], [4.141, 1.261, 6.56], [8.161, 7.324, 7.004], [4.776, 3.373, 7.166], [6.476, 1.601, 7.388], [2.681, 6.955, 7.369], [8.327, 2.959, 7.475], [8.568, 5.274, 7.773], [6.22, 6.739, 8.098], [2.011, 1.221, 8.188], [6.459, 3.982, 8.595], [4.11, 4.926, 8.676], [8.524, 7.484, 9.17], [4.42, 2.166, 9.217], [1.962, 3.548, 9.325], [2.243, 5.787, 9.659], [7.787, 1.859, 9.786], [4.093, 7.111, 9.885], [5.788, 5.578, 10.058], [2.263, 1.57, 10.384], [6.419, 7.753, 10.627], [8.004, 5.266, 10.727], [5.822, 1.386, 10.781], [6.124, 3.597, 11.151], [3.694, 4.983, 11.286], [9.648, 7.332, 11.362], [3.978, 2.302, 11.748], [1.639, 3.177, 11.963], [6.097, 5.894, 12.334], [1.814, 0.425, 12.377], [7.193, 1.878, 12.706], [7.484, 4.146, 12.891], [5.342, 0.212, 13.062], [9.352, 5.434, 13.2], [3.416, 3.88, 13.301], [9.949, 7.539, 13.542], [3.956, 6.045, 13.924], [5.534, 3.755, 13.808], [5.776, 7.499, 13.934], [3.532, 1.907, 14.204], [1.271, 3.317, 14.545], [7.215, 5.831, 14.607], [1.337, 0.699, 14.834], [7.042, 1.796, 16.826], [9.044, 3.084, 16.11], [9.202, 5.166, 16.892], [9.358, 7.304, 16.815], [10.94, 1.849, 16.815], [11.068, 4.015, 16.858], [11.182, 6.183, 16.837], [8.908, 0.694, 16.475], [12.916, 2.921, 16.81], [13.028, 5.118, 16.854], [13.273, 7.334, 16.924], [14.887, 4.004, 16.914], [15.05, 6.144, 16.186], [12.762, 0.671, 16.78], [7.639, 0.62, 18.628], [9.626, 1.703, 18.594], [9.77, 3.918, 18.632], [9.926, 6.142, 18.681], [11.502, 0.632, 18.675], [11.624, 2.836, 18.667], [11.771, 5.031, 18.671], [11.949, 7.229, 18.639], [13.487, 1.716, 18.638], [13.635, 3.936, 18.677], [13.799, 6.134, 18.665], [7.769, 2.816, 18.671], [7.934, 5.013, 18.695], [15.787, 7.224, 18.626], [7.051, 1.784, 20.473], [9.053, 2.887, 20.473], [9.203, 5.094, 20.473], [9.352, 7.3, 20.473], [10.904, 1.784, 20.473], [11.054, 3.99, 20.473], [11.204, 6.197, 20.473], [8.903, 0.68, 20.473], [12.906, 2.887, 20.473], [13.056, 5.094, 20.473], [13.206, 7.3, 20.473], [14.908, 3.99, 20.473], [15.058, 6.197, 20.473], [12.756, 0.68, 20.473], [7.618, 0.68, 22.258], [9.62, 1.784, 22.258], [9.77, 3.99, 22.258], [9.92, 6.197, 22.258], [11.472, 0.68, 22.258], [11.622, 2.887, 22.258], [11.772, 5.094, 22.258], [11.922, 7.3, 22.258], [13.474, 1.784, 22.258], [13.623, 3.99, 22.258], [13.773, 6.197, 22.258], [7.768, 2.887, 22.258], [7.918, 5.094, 22.258], [15.775, 7.3, 22.258]]}, "structure_relaxed_by_DFT": {"cell_angstrom": [[7.707, 0.0, 0.0], [2.452, 7.723, 0.0], [0.0, 0.0, 27.758]], "elements": ["F", "F", "F", "F", "Y", "F", "F", "Y", "Y", "F", "F", "Y", "F", "F", "F", "F", "F", "F", "F", "F", "Y", "F", "F", "Y", "Y", "F", "F", "Y", "F", "F", "F", "F", "F", "F", "F", "F", "Y", "F", "F", "Y", "Y", "F", "F", "Y", "F", "F", "F", "F", "Be", "Be", "Be", "Be", "Be", "Be", "Be", "Be", "Be", "Be", "Be", "Be", "Be", "Be", "Be", "Be", "Be", "Be", "Be", "Be", "Be", "Be", "Be", "Be", "Be", "Be", "Be", "Be", "Be", "Be", "Be", "Be", "Be", "Be", "Be", "Be", "Be", "Be", "Be", "Be", "Be", "Be", "Be", "Be", "Be", "Be", "Be", "Be", "Be", "Be", "Be", "Be", "Be", "Be", "Be", "Be"], "positions_angstrom": [[6.72, 6.795, 5.5], [1.054, 1.328, 5.818], [6.737, 3.662, 6.091], [4.523, 5.338, 6.112], [4.762, 7.451, 6.529], [2.615, 3.462, 6.693], [4.141, 1.261, 6.56], [8.161, 7.324, 7.004], [4.776, 3.373, 7.166], [6.476, 1.601, 7.388], [2.681, 6.955, 7.369], [8.327, 2.959, 7.475], [8.568, 5.274, 7.773], [6.22, 6.739, 8.098], [2.011, 1.221, 8.188], [6.459, 3.982, 8.595], [4.11, 4.926, 8.676], [8.524, 7.484, 9.17], [4.42, 2.166, 9.217], [1.962, 3.548, 9.325], [2.243, 5.787, 9.659], [7.787, 1.859, 9.786], [4.093, 7.111, 9.885], [5.788, 5.578, 10.058], [2.265, 1.568, 10.39], [6.416, 7.752, 10.592], [7.999, 5.278, 10.678], [5.819, 1.373, 10.803], [6.141, 3.592, 11.121], [3.683, 4.968, 11.248], [9.658, 7.333, 11.349], [3.972, 2.326, 11.698], [1.616, 3.175, 11.929], [6.096, 5.888, 12.294], [1.815, 0.441, 12.325], [7.176, 1.872, 12.696], [7.475, 4.145, 12.888], [5.316, 0.218, 12.978], [9.331, 5.438, 13.13], [3.385, 3.873, 13.279], [9.906, 7.536, 13.552], [3.926, 6.056, 13.825], [5.505, 3.767, 13.727], [5.748, 7.491, 13.896], [3.523, 1.886, 14.099], [1.263, 3.341, 14.5], [7.229, 5.884, 14.56], [1.331, 0.715, 14.756], [7.042, 1.809, 16.831], [9.008, 3.131, 16.099], [9.176, 5.189, 16.933], [9.357, 7.334, 16.791], [10.917, 1.875, 16.846], [11.068, 4.027, 16.852], [11.173, 6.201, 16.854], [8.884, 0.704, 16.408], [12.903, 2.93, 16.801], [13.002, 5.124, 16.848], [13.243, 7.351, 16.915], [14.88, 4.045, 16.959], [15.047, 6.153, 16.186], [12.752, 0.688, 16.781], [7.644, 0.606, 18.63], [9.631, 1.665, 18.608], [9.782, 3.883, 18.612], [9.943, 6.128, 18.691], [11.51, 0.604, 18.68], [11.631, 2.821, 18.682], [11.778, 5.02, 18.678], [11.959, 7.198, 18.668], [13.496, 1.697, 18.633], [13.64, 3.917, 18.687], [13.824, 6.103, 18.639], [7.776, 2.803, 18.676], [7.956, 4.98, 18.744], [15.801, 7.191, 18.598], [7.048, 1.782, 20.488], [9.05, 2.886, 20.488], [9.2, 5.092, 20.488], [9.35, 7.299, 20.488], [10.902, 1.782, 20.488], [11.052, 3.989, 20.488], [11.202, 6.196, 20.488], [8.9, 0.679, 20.488], [12.904, 2.886, 20.488], [13.054, 5.092, 20.488], [13.203, 7.299, 20.488], [14.905, 3.989, 20.488], [15.055, 6.196, 20.488], [12.754, 0.679, 20.488], [7.615, 0.679, 22.273], [9.617, 1.782, 22.273], [9.767, 3.989, 22.273], [9.917, 6.196, 22.273], [11.469, 0.679, 22.273], [11.619, 2.886, 22.273], [11.769, 5.092, 22.273], [11.919, 7.299, 22.273], [13.471, 1.782, 22.273], [13.621, 3.989, 22.273], [13.771, 6.196, 22.273], [7.765, 2.886, 22.273], [7.915, 5.092, 22.273], [15.772, 7.299, 22.273]]}, "run_times": ["search of a film's placings with PET-MAD (104 atoms): 89 s on 16 vCPUs (Intel Xeon).", "r²SCAN+rVV10 relaxation of a slab, 5 runs (48 to 104 atoms): 49 to 275 s each on 16 vCPUs (AMD EPYC, Intel Xeon).", "r²SCAN+rVV10 levels of a slab (104 atoms): 29 s on 16 vCPUs (AMD EPYC)."]}